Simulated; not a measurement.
{"formula": "MnCo5", "space_group": "Cmmm", "property": "plasma frequency and Fermi velocity", "method": {"name": "r²SCAN", "program": "The DFT code and BoltzTraP2 26.3.1", "known_error": "In our tests on 28 metals, its plasma frequencies missed the measured ones by 13% in the median and were mostly too high, most of all in the magnets Fe and FeSn, at 1.7 and 2.6 times the measured."}, "notes": ["BoltzTraP2 interpolated the bands from 491 irreducible k-points. The sums over the Fermi surface are at 300 K, without spin–orbit coupling. The plasma frequency is Drude's, unscreened. All electrons are taken to have one mean free path λ, which isn't calculated. Correlations that make electrons heavier are left out.", "These are the figures of the magnetic order that is given, and can change much with that order.", "The remaining notes are on the crystal's structure and ground state.", "r²SCAN can give a metal moments that are too large, or that the real one lacks, and can choose the wrong order."], "caution": "The crystal's structure or ground state is in some doubt; see the notes after the results.", "values": {"plasma_frequency_eV": 6.21, "rms_fermi_velocity_1e5_m_per_s": 4.66, "resistivity_times_mean_free_path_1e-16_ohm_m2": 7.77, "lowest_plasma_frequency_eV": 5.86, "highest_plasma_frequency_eV": 6.52, "resistivity_times_mean_free_path_along_best_axis_1e-16_ohm_m2": 6.74, "resistivity_times_mean_free_path_along_worst_axis_1e-16_ohm_m2": 10.6, "spin_polarisation_of_current_percent": 57}, "structure": {"cell": {"a": 2.819, "b": 12.047, "c": 4.01}, "sites": [["Mn", "2a", 0, 0, 0], ["Co", "2c", 0.5, 0, 0.5], ["Co", "4i", 0, 0.3308, 0], ["Co", "4j", 0, 0.1662, 0.5]], "relaxed_in": "r²SCAN", "starting_structure": "a calculated one from the Alexandria database"}, "ground_state": {"method": "r²SCAN", "program": "dft", "energy_above_hull_meV_per_atom": 0, "magnetic_order": "ferromagnetic"}, "notes_on_the_results": {"notes": ["The plasma frequency is 6.52 eV along c, 6.23 along a and 5.86 along b, with a root mean square of 6.21.", "The resistivity times λ is 6.74 × 10⁻¹⁶ Ω m² along a, 6.97 along c and 10.6 along b, with a harmonic mean of 7.77.", "The mean plasma frequency is 5.50 eV for the majority spin and 2.89 eV for the minority spin, which add in squares. In these sums the two spins have 0.15 and 0.62 states per eV and atom, with root-mean-square velocities of 9.43 and 2.41 × 10⁵ m/s. With one relaxation time, the current's spin polarisation is 57%, in favour of the majority spin.", "The remaining notes are on the crystal's structure and ground state.", "The crystal's relaxation moved far from the starting structure.", "The crystal's relaxation began in space group Amm2 with 6 atoms in the primitive cell, and ended within 0.03 Å of the higher symmetry of space group Cmmm."]}, "run_times": {"this_property": ["r²SCAN single point with band energies, 3 runs (6 atoms, 1,296 k-points, spin-polarised): from 20 s (bands at 491 k-points) to 22 s (bands at 320 k-points) on 16 vCPUs (AMD EPYC), summing to 63 s.", "BoltzTraP2, band interpolation and Boltzmann transport, 2 runs (6 atoms, 14 bands): 31 s (212 irreducible k-points) and 37 s (491 irreducible k-points) on 4 vCPUs (Intel Xeon).", "Together these used 21 vCPU-minutes."]}}